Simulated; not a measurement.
{"formula": "Mg2MnAsO6", "space_group": "P1", "property": "band gap and magnetic moments under pressure", "method": {"name": "r²SCAN+U (U = 1.7 eV on Mn), from cells of slightly less and more volume with the shape and atoms relaxed, at 0 K", "program": "dft", "known_error": "In our tests of r²SCAN on nine mostly stiff crystals without moments, the gap's dE/d ln V was on average 1.0 eV from the measured one and its dE/dP 7 meV per GPa, though a soft crystal's error per GPa can be many times that, and those tests say nothing of a magnet's slopes."}, "notes": ["The remaining notes are on the crystal's structure and ground state.", "In our tests on oxides, the gap in r²SCAN with a U missed measured ones by 0.5 eV on average, and was about as often too wide as too narrow.", "r²SCAN+U can choose the wrong magnetic order, or give one to a crystal that really has none."], "caution": "Some of these results are doubtful; see the notes after them.", "structure": {"cell": {"a": 4.936, "b": 5.054, "c": 5.236, "alpha": 62.54, "beta": 89.83, "gamma": 61.69}, "sites": [["Mg", "1a", 0, 0, 0], ["Mg", "1a", 0.4881, 0.0138, 0.4838], ["Mn", "1a", 0.2749, 0.4451, 0.8553], ["As", "1a", 0.7862, 0.4241, 0.3743], ["O", "1a", 0.0536, 0.2727, 0.1611], ["O", "1a", 0.1624, 0.2637, 0.6544], ["O", "1a", 0.424, 0.5209, 0.1594], ["O", "1a", 0.5695, 0.5253, 0.65], ["O", "1a", 0.697, 0.8619, 0.1847], ["O", "1a", 0.8845, 0.973, 0.6316]], "relaxed_in": "r²SCAN+U (U = 1.7 eV on Mn)", "starting_structure": "a calculated one from the Alexandria database"}, "values": {"gap_slope_with_pressure_meV_per_GPa": -2.4, "gap_slope_with_log_volume_eV": 0.42, "least_direct_gap_slope_with_log_volume_eV": 0.51, "log_moment_slope_with_log_volume": 0.31, "hydrostatic_bulk_modulus_GPa": 176}, "ground_state": {"method": "r²SCAN+U", "program": "dft", "energy_above_hull_meV_per_atom": 92, "band_gap_eV": 1.45, "magnetic_order": "antiferromagnetic"}, "notes_on_the_results": {"notes": ["With 2% less and more volume (steps of 0.02 in ln V), and the shape and atoms relaxed, in the same magnetic order, the pressure changes by +3.69 and −3.33 GPa, which is a bulk modulus of 176 GPa. Each 1% of volume changes a by 0.26%, b by 0.30% and c by 0.30%, and the angles too.", "The r²SCAN+U gap changes by −10 meV when squeezed and by +7 meV when stretched, so dE/d ln V is 0.42 eV and dE/dP is −2.4 meV per GPa.", "The least direct gap changes by −11 meV when squeezed and by +9 meV when stretched, so its dE/d ln V is 0.51 eV and its dE/dP is −2.9 meV per GPa.", "The integral of the spin density's size, which is 0.43 μB per atom, changes by −0.60% when squeezed and by +0.64% when stretched, so d ln m/d ln V is 0.31.", "A slope of under 1 eV in the volume is within the method's error, so even its sign is unsure."]}, "run_times": {"this_property": ["r²SCAN+U relaxation in a fixed cell, 9 runs (20 atoms, 192 k-points, spin-polarised): from 52 s (4 steps) to 1.8 min (5 steps) on 16 vCPUs, summing to 11 min.", "r²SCAN+U single point with band energies, 3 runs (20 atoms, 192 k-points, bands at 95 k-points, spin-polarised): 38 to 44 s each on 16 vCPUs (AMD EPYC), summing to 2.0 min.", "Together these used 3.6 vCPU-hours."]}}